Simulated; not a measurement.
{"formula": "Cs(NH3)OH", "space_group": "C2/m", "property": "refractive index and optical absorption", "method": {"name": "r²SCAN+rVV10 by independent particles, moved to HSE06's gap, without excitons, local fields, phonons or spin–orbit coupling", "program": "dft", "known_error": "In our tests on 54 crystals with direct gaps over 1.2 eV, it missed the refractive index measured below the gap by 3% on average, while Abbe numbers were about a quarter too high, and absorption near the edge was often only half the measured."}, "notes": ["Local fields would lower the index and the absorption most for light polarised perpendicular to its layers. In our tests on four layered semiconductors, that index less the one within the layers was 0.2 to 0.6 too high, so a large birefringence may be half the real one, and a small one many times too small or of the wrong sign.", "The remaining notes are on the crystal's structure and ground state.", "The gap in r²SCAN+rVV10 is typically 20 to 30% too narrow, by our tests."], "caution": "The crystal's structure or ground state is in some doubt; see the notes after the results.", "values": {"refractive_index_at_long_wavelengths": 1.59, "electronic_permittivity": 2.53, "refractive_index_at_589_nm": 1.61, "refractive_index_at_589_nm_by_polarisation": {"nearly perpendicular to the bc plane": 1.6, "along b": 1.61, "at 3° from c": 1.61}, "birefringence_at_long_wavelengths": 0.011, "birefringence_at_589_nm": 0.013, "abbe_number": 52, "onset_of_direct_absorption_at_1_per_μm_eV": 5.78, "onset_above_band_gap_eV": 0.29, "onset_of_direct_absorption_at_10_per_μm_eV": 6.6, "direct_absorption_at_589_nm_per_μm": 0, "efficiency_of_an_ideal_solar_cell_0.5_μm_thick_by_direct_absorption_percent": 0.0}, "structure": {"cell": {"a": 9.539, "b": 5.29, "c": 8.316, "beta": 124.4}, "sites": [["Cs", "4i", 0.0746, 0, 0.3225], ["O", "4i", 0.2718, 0, 0.7579], ["N", "4i", 0.3351, 0, 0.1564], ["H", "4i", 0.3083, 0, 0.0179], ["H", "4i", 0.3921, 0, 0.813], ["H", "8j", 0.2179, 0.3416, 0.8274]], "relaxed_in": "r²SCAN+rVV10", "starting_structure": "a calculated one from the Alexandria database"}, "ground_state": {"method": "r²SCAN+rVV10", "program": "dft", "energy_above_hull_meV_per_atom": 24, "magnetic_order": "none"}, "notes_on_the_results": {"notes": ["Every transition is moved up by 1.12 eV, which makes the least direct gap 5.50 eV, as in HSE06. That is also its band gap, to within 0.02 eV.", "The transition across r²SCAN+rVV10's least direct gap, at Γ, is forbidden or nearly so: its Kane energy 2|p|²/m is under 0.01 eV. The first transition at that point whose mean Kane energy is 1 eV or more lies 0.23 eV higher.", "Some polarisation reaches 1 per μm at 5.73 eV, and at 6.35 eV all of them do, a spread of 0.62 eV. The first polarisation lies at 5° from c and the last at 19° from a, 80° apart.", "Up to 13 eV, the mean ε₂, smoothed by 0.1 eV, has peaks of 2.2 at 8.8 eV and 1.4 at 10.5 eV.", "The onsets share the error of HSE06's gap. In our tests on crystals other than halides to which it gave 4 to 6 eV, HSE06 missed 14 measured band gaps by 0.4 eV on average, nearly always too narrow, and 28 edges of absorption by as much, either way.", "The remaining notes are on the crystal's structure and ground state.", "The crystal lies 24 meV per atom above another structure of this formula, one from the Materials Project in space group P2_1/c."]}, "run_times": {"this_property": ["HSE06 single point with band energies (14 atoms, 36 k-points, bands at 4 k-points): 11 s on 16 vCPUs (Intel Xeon).", "r²SCAN+rVV10 single point with independent-particle optics (14 atoms, 96 k-points, 64 bands, k·p interpolation between the k-points): 30 s on 4 vCPUs (Intel Xeon).", "r²SCAN+rVV10 single point with independent-particle optics (14 atoms, 96 k-points, 1 k-point for the optics, 24 empty bands): 21 s on 4 vCPUs (Intel Xeon).", "Together these used 6.3 vCPU-minutes."]}}